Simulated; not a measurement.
{"formula": "CsKPo", "space_group": "Pnma", "property": "relaxed structure and formation energy", "method": {"name": "r²SCAN+rVV10", "program": "our DFT code", "known_error": "On compounds with a large volume per atom in our tests, it missed measured formation enthalpies by 0.06 eV per atom and volumes by 1.7% on average."}, "notes": ["A learned potential took the relaxation's first steps, and DFT finished it. No distortion of lower symmetry was looked for, except any that an order of spins or orbitals brings, so the crystal may be unstable against one.", "The values with spin–orbit coupling rest on a further run, with no atom moved. All the others leave it out. In our tests on six compounds, our DFT code and VASP differed by 0.01 eV per atom on average in the coupling's effect on the formation energy.", "The hull is built from a list of measured and predicted phases of these elements, in the same method. Most of those were relaxed by a learned potential and then loosely by DFT, which in a few left the potential's cell as it was.", "Without spin–orbit coupling, which lowers free atoms of Tl, Pb, Bi and Po, the cohesive energy is too high.", "The density takes Po's mass number as 209.", "The formation energy is relative to bcc Cs, bcc K and simple cubic Po.", "Nearly all the compounds of Po from which the hull is built are copies of like elements' compounds, so a missing competing phase is likelier than usual.", "Polonium has no stable isotope, so this crystal is radioactive.", "Without spin–orbit coupling, the gap in r²SCAN+rVV10 of a compound of Pb, Bi or Po can be far wider than the real one, as it is in PbTe and Bi₂Te₃.", "With spin–orbit coupling a gap in r²SCAN+rVV10 is usually too narrow, so it needn't be nearer the real one than the gap without."], "structure": {"cell": {"a": 9.411, "b": 5.809, "c": 10.432}, "sites": [["Cs", "4c", 0.0112, 0.25, 0.1932], ["K", "4c", 0.1524, 0.25, 0.5787], ["Po", "4c", 0.273, 0.25, 0.8996]], "relaxed_in": "r²SCAN+rVV10", "before_relaxation": {"source": "a guess, made by putting other elements into another crystal's structure, with its cell estimated from like compounds, by learned potentials and a fit to DFT's volumes", "space_group": "Pnma", "cell": {"a": 9.558, "b": 5.711, "c": 10.667}, "sites": [["Cs", "4c", 0.0207, 0.25, 0.1848], ["K", "4c", 0.1461, 0.25, 0.5748], ["Po", "4c", 0.2689, 0.25, 0.8931]]}}, "values": {"formation_energy_eV_per_atom": -1.138, "energy_above_hull_meV_per_atom": 0, "cohesive_energy_eV_per_atom": 2.52, "band_gap_eV": 2.03, "gap_is_direct": true, "least_direct_gap_eV": 2.03, "density_g_per_cm3": 4.44, "volume_Å3_per_atom": 47.53, "magnetic_order": "none", "formation_energy_with_spin_orbit_eV_per_atom": -1.072, "band_gap_with_spin_orbit_eV": 1.49, "least_direct_gap_with_spin_orbit_eV": 1.49, "dimensions_of_bonding": 3, "is_polar": false, "nearest_neighbours_Å": {"K–Po": 3.52, "Cs–Po": 3.93}, "neighbours": {"Cs": "5 Po (1 at 3.93, 2 at 4.07 and 2 at 4.15 Å), 6 K at 4.06 to 4.46 Å and 4 Cs (2 at 4.85 and 2 at 4.97 Å) [1 more Po at 4.80 Å]", "K": "4 Po (2 at 3.52, 1 at 3.53 and 1 at 3.58 Å), 6 Cs at 4.06 to 4.46 Å and 2 K at 4.40 Å", "Po": "4 K (2 at 3.52, 1 at 3.53 and 1 at 3.58 Å) and 5 Cs (1 at 3.93, 2 at 4.07 and 2 at 4.15 Å)"}, "lowest_mixture_of_other_formulas": [{"formula": "CsK3Po2", "space_group": "Pmc2_1", "share_of_atoms": 0.667, "formation_energy_eV_per_atom": -1.096, "structure_is_by_analogy": true}, {"formula": "Cs2Po", "space_group": "P6_3/mmc", "share_of_atoms": 0.333, "formation_energy_eV_per_atom": -1.135, "structure_is_by_analogy": true}], "energy_above_that_mixture_meV_per_atom": -29}, "notes_on_the_results": {"notes": ["Another structure of this formula, one built by analogy with a form of CsNaTe, in space group P4/nmm, lies 23 meV per atom above the crystal.", "The relaxed crystal is itself among the listed phases, one built by analogy with a form of CsKTe.", "No moments survive from a start with parallel spins.", "The band gap is direct, at Γ."]}, "run_times": {"relaxation_and_ground_state": ["The learned potential PET-MAD, first guess at the structure, which DFT may not use (12 atoms): 17 s on 4 vCPUs (AMD EPYC).", "Our DFT code, r²SCAN+rVV10 single point, 2 runs (12 atoms): 38 s (12 k-points) and 2.2 min (16 k-points, spin-polarised) on 4 vCPUs (Intel Xeon).", "Our DFT code, r²SCAN+rVV10 relaxation (12 atoms, 16 k-points, 17 steps): 7.0 min on 4 vCPUs (Intel Xeon).", "Our DFT code, r²SCAN+rVV10 relaxation (12 atoms, 72 k-points, 2 steps): 41 s on 16 vCPUs (Intel Xeon).", "Our DFT code, r²SCAN+rVV10 single point with band energies (12 atoms, 16 k-points, bands at 54 k-points): 31 s on 16 vCPUs (Intel Xeon).", "Our DFT code, r²SCAN+rVV10 single point with band energies (12 atoms, 16 k-points, bands at 4 k-points): 61 s on 4 vCPUs (Intel Xeon).", "Our DFT code, r²SCAN+rVV10+SOC single point with band energies, 2 runs (12 atoms, 12 k-points): 2.5 min (bands at 12 k-points) and 5.5 min (with a search for the band edges over many further k-points) on 16 vCPUs.", "Together these used 3.2 vCPU-hours."]}}